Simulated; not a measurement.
{"formula": "SrHfVO5", "space_group": "C2/c", "property": "electric field gradients and quadrupole couplings", "method": {"name": "r²SCAN+U (U = 1 eV on V)", "program": "dft", "known_error": "In our tests on 74 crystals, none a known magnet or with a U, 83 quadrupole couplings lay typically 10% from the measured ones, but small ones can be far off, and in four salts with nearly degenerate d orbitals Fe's Mössbauer splittings were mostly 1.6 to 3 times too large."}, "notes": ["The gradients are for atoms at rest. Vzz is the tensor's principal value of largest size. A coupling is the size of eQVzz/h, for the isotope's tabulated quadrupole moment Q (Stone, IAEA, INDC(NDS)-0833, 2021). A site's number counts its element's sites in the structure's order.", "Spin–orbit coupling is left out, which can move the gradients at and beside Hf. In our tests it moved some heavy elements' by next to nothing, and Bi's in Bi₂Se₃ by over half.", "The gradients are those of the magnetic state, whose order, uneven filling of the orbitals or slight distortion can give a site a gradient or an asymmetry that the structure's symmetry forbids. Where it makes a site's atoms differ, the largest is given. An NQR line leaves out the hyperfine field of that order, which would split it.", "The remaining notes are on the crystal's structure and ground state.", "r²SCAN+U can choose the wrong magnetic order, or give one to a crystal that really has none.", "A U can give moments to a compound with one d electron that really has none, as it does the metal SrVO₃, and VO₂, whose ions really pair."], "caution": "Some of these results are doubtful; see the notes after them.", "structure": {"cell": {"a": 6.863, "b": 9.468, "c": 7.537, "beta": 112.28}, "sites": [["Sr", "4e", 0, 0.3279, 0.25], ["Hf", "4a", 0, 0, 0], ["V", "4e", 0, 0.6792, 0.25], ["O", "4e", 0, 0.0733, 0.25], ["O", "8f", 0.0953, 0.2053, 0.61], ["O", "8f", 0.1785, 0.4412, 0.915]], "relaxed_in": "r²SCAN+U (U = 1 eV on V)", "starting_structure": "a calculated one from the Alexandria database"}, "values": {"sites": {"Sr": {"Vzz_1e21_V_per_m2": 11.9, "asymmetry": 0.47, "isotope": "87Sr", "quadrupole_coupling_size_MHz": 87.8, "highest_NQR_line_MHz": 14.4}, "Hf": {"Vzz_1e21_V_per_m2": -36.9, "asymmetry": 0.08, "isotope": "177Hf", "quadrupole_coupling_size_MHz": 3006, "highest_NQR_line_MHz": 644}, "V": {"Vzz_1e21_V_per_m2": -4.81, "asymmetry": 0.03, "Vzz_axis": "along a", "isotope": "51V", "quadrupole_coupling_size_MHz": 6.04, "highest_NQR_line_MHz": 1.29}, "O1": {"Vzz_1e21_V_per_m2": -1.05, "asymmetry": 0.03, "isotope": "17O", "quadrupole_coupling_size_MHz": 0.649, "highest_NQR_line_MHz": 0.195}, "O2": {"Vzz_1e21_V_per_m2": 2.43, "asymmetry": 0.86, "isotope": "17O", "quadrupole_coupling_size_MHz": 1.5, "highest_NQR_line_MHz": 0.407}, "O3": {"Vzz_1e21_V_per_m2": -2.89, "asymmetry": 0.74, "isotope": "17O", "quadrupole_coupling_size_MHz": 1.79, "highest_NQR_line_MHz": 0.495}}}, "ground_state": {"method": "r²SCAN+U", "program": "dft", "energy_above_hull_meV_per_atom": 66, "magnetic_order": "ferromagnetic", "kind_of_order_is_decided_in_this_method": false}, "notes_on_the_results": {"notes": ["By Löwdin's projections, V's d orbitals hold 3.23 electrons, and dxy + dx²−y² − (dxz + dyz)/2 − dz² is −0.55, with z along the axis of Vzz. These counts move charge from anions to cations, so they compare only between sites with like neighbours, and to about 0.03 electron. A positive imbalance makes Vzz more positive, but uneven p orbitals, which aren't counted, often outweigh it.", "Where the asymmetry is near 1, Vzz's sign and axis say little.", "The remaining notes are on the crystal's structure and ground state.", "The magnetic order is undecided, since the lowest states are too close to rank with confidence.", "The gap depends on the order: in r²SCAN+U and on the same k-points, another state, with opposed spins and no net moment, has a gap that is 0.31 eV wider.", "The electrons with a U may settle in several states, and this is the lowest that a search found in this cell."]}, "run_times": {"this_property": ["r²SCAN+U single point with electric field gradients (16 atoms, 180 k-points, spin-polarised): 32 s on 16 vCPUs (AMD EPYC).", "r²SCAN+U single point (16 atoms, 180 k-points, spin-polarised): 40 s on 16 vCPUs (AMD EPYC).", "Together these used 19 vCPU-minutes."]}}